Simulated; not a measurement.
{"formula": "RbTl5Cl6", "space_group": "C2/m", "property": "band gap under pressure", "method": {"name": "r²SCAN+rVV10, from cells of slightly less and more volume with the shape and atoms relaxed, at 0 K", "program": "dft", "known_error": "In our tests of r²SCAN on nine mostly stiff crystals without moments, the gap's dE/d ln V was on average 1.0 eV from the measured one and its dE/dP 7 meV per GPa, though a soft crystal's error per GPa can be many times that."}, "notes": ["The slopes leave out spin–orbit coupling, which can change them.", "The remaining notes are on the crystal's structure and ground state.", "Without spin–orbit coupling, the gap in r²SCAN+rVV10 of a halide of Tl or Pb is typically about 10% too narrow.", "With spin–orbit coupling a gap in r²SCAN+rVV10 is usually too narrow, so it needn't be nearer the real one than the gap without."], "values": {"gap_slope_with_pressure_meV_per_GPa": -135, "gap_slope_with_log_volume_eV": 3.21, "least_direct_gap_slope_with_log_volume_eV": 3.15, "hydrostatic_bulk_modulus_GPa": 23.7}, "structure": {"cell": {"a": 7.828, "b": 13.554, "c": 7.829, "beta": 109.47}, "sites": [["Rb", "2a", 0, 0, 0], ["Tl", "2d", 0, 0.5, 0.5], ["Tl", "4g", 0, 0.3331, 0], ["Tl", "4h", 0, 0.1661, 0.5], ["Cl", "4i", 0.254, 0, 0.7512], ["Cl", "8j", 0.2476, 0.3318, 0.7479]], "relaxed_in": "r²SCAN+rVV10", "starting_structure": "a calculated one from the Alexandria database"}, "ground_state": {"method": "r²SCAN+rVV10", "program": "dft", "energy_above_hull_meV_per_atom": 33, "band_gap_eV": 3.04, "band_gap_with_spin_orbit_eV": 2.8, "magnetic_order": "none"}, "notes_on_the_results": {"notes": ["With 2% less and more volume (steps of 0.02 in ln V), and the shape and atoms relaxed, the pressure changes by +0.50 and −0.45 GPa, which is a bulk modulus of 23.7 GPa. Each 1% of volume changes a by 0.34%, b by 0.34% and c by 0.33%, and the angles too.", "The r²SCAN+rVV10 gap changes by −66 meV when squeezed and by +63 meV when stretched, so dE/d ln V is 3.21 eV and dE/dP is −135.3 meV per GPa.", "The least direct gap changes by −65 meV when squeezed and by +61 meV when stretched, so its dE/d ln V is 3.15 eV and its dE/dP is −132.8 meV per GPa."]}, "run_times": {"this_property": ["r²SCAN+rVV10 relaxation in a fixed cell, 7 runs (12 atoms, 96 k-points): from 7 s (1 step) to 25 s (2 steps) on 16 vCPUs (Intel Xeon), summing to 97 s.", "r²SCAN+rVV10 single point with band energies, 3 runs (12 atoms, 3×3×3 k-mesh, bands at 48 k-points): 7 to 8 s each on 16 vCPUs (Intel Xeon), summing to 22 s.", "Together these used 32 vCPU-minutes."]}}